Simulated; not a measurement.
{"formula": "YBiCl6", "space_group": "C2", "property": "refractive index and optical absorption", "method": {"name": "r²SCAN with spin–orbit coupling, by independent particles, with the shift that would give HSE06's gap without the coupling, and without excitons, local fields or phonons", "program": "dft", "known_error": "In our tests it missed 15 measured gaps of compounds of Tl, Pb or Bi by 0.4 eV on average, mostly too low, and eight refractive indices were 4% too high."}, "notes": ["Each transition is smeared by 0.1 eV, which limits how well an onset is placed.", "Local fields would lower the index and the absorption most for light polarised perpendicular to its layers. In our tests on four layered semiconductors, that index less the one within the layers was 0.2 to 0.6 too high, so a large birefringence may be half the real one, and a small one many times too small or of the wrong sign.", "The remaining notes are on the crystal's structure and ground state.", "Without spin–orbit coupling, the gap in r²SCAN+rVV10 of a compound of Pb, Bi or Po can be far wider than the real one, as it is in PbTe and Bi₂Te₃.", "With spin–orbit coupling a gap in r²SCAN+rVV10 is usually too narrow, so it needn't be nearer the real one than the gap without."], "structure": {"cell": {"a": 6.915, "b": 11.945, "c": 6.324, "beta": 111.17}, "sites": [["Y", "2a", 0, 0, 0], ["Bi", "2a", 0, 0.3324, 0], ["Cl", "4c", 0.2269, 0.1621, 0.2563], ["Cl", "4c", 0.2368, 0.9932, 0.7523], ["Cl", "4c", 0.2479, 0.3441, 0.7502]], "relaxed_in": "r²SCAN+rVV10", "starting_structure": "a calculated one from the Open Quantum Materials Database"}, "values": {"refractive_index_at_long_wavelengths": 1.93, "electronic_permittivity": 3.73, "refractive_index_at_589_nm": 2.01, "refractive_index_at_589_nm_by_polarisation": {"perpendicular to the ab plane": 1.95, "along a": 2.03, "along b": 2.03}, "birefringence_at_long_wavelengths": 0.069, "birefringence_at_589_nm": 0.079, "abbe_number": 16, "onset_of_direct_absorption_at_1_per_μm_eV": 3.95, "onset_above_band_gap_eV": 0.07, "onset_of_direct_absorption_at_10_per_μm_eV": 3.95, "direct_absorption_at_589_nm_per_μm": 0, "efficiency_of_an_ideal_solar_cell_0.5_μm_thick_by_direct_absorption_percent": 0.0}, "ground_state": {"method": "r²SCAN+rVV10", "program": "dft", "energy_above_hull_meV_per_atom": 26, "magnetic_order": "none"}, "notes_on_the_results": {"notes": ["Every transition is moved up by 0.56 eV, which without the coupling would make the least direct gap 5.09 eV, as in HSE06. The coupling narrows r²SCAN's least direct gap by 1.14 eV, to 3.39 eV, which the shift makes 3.95 eV. It narrows r²SCAN's band gap by 1.18 eV, and the same change turns the 5.06 eV in HSE06 into 3.87 eV.", "All polarisations reach 1 per μm together, at 3.95 eV.", "Up to 11 eV, the mean ε₂, smoothed by 0.1 eV, has 5 peaks, of which the lowest in energy and the most prominent are 4.5 at 4.1 eV, 6.5 at 5.9 eV, 5.1 at 7.1 eV and 3.8 at 9.1 eV.", "Without the coupling, by the same functional and shift, absorption would reach 1 per μm at 5.09 eV, which is 0.03 eV above its band gap of 5.06 eV; the spread between polarisations would be 0.09 eV; the index at 589 nm would be 1.96; the Abbe number would be 23.0; a film's efficiency would be 0.0%.", "The remaining notes are on the crystal's structure and ground state.", "Another structure of this formula, one from our own calculations in space group Amm2, lies 23 meV per atom below the crystal."]}, "run_times": {"this_property": ["r²SCAN single point, 2 runs (8 atoms): 10 s (36 k-points) and 27 s (180 k-points) on 4 vCPUs (Intel Xeon).", "r²SCAN single point with band energies, 3 runs (8 atoms, 36 k-points): from 7 s (bands at 28 k-points) to 37 s (bands at 99 k-points) on 4 vCPUs, summing to 66 s.", "HSE06 single point with band energies (8 atoms, 3×3×3 k-mesh, bands at 9 k-points): 47 s on 16 vCPUs (Intel Xeon).", "r²SCAN+SOC single point with band energies (8 atoms, 36 k-points, with a search for the band edges over many further k-points): 12 s on 16 vCPUs (Intel Xeon).", "r²SCAN+SOC single point with independent-particle optics (8 atoms, 80 k-points, 2,160-point k-mesh for the optics, 166 bands): 4.8 min on 16 vCPUs (AMD EPYC).", "r²SCAN single point with independent-particle optics (8 atoms, 80 k-points, 2,160-point k-mesh for the optics, 83 bands): 91 s on 16 vCPUs (Intel Xeon).", "r²SCAN single point with independent-particle optics (8 atoms, 80 k-points, 83 bands, k·p interpolation between the k-points): 68 s on 4 vCPUs (Intel Xeon).", "Together these used 2.1 vCPU-hours."]}}